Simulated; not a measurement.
{"formula": "Mg14CdZnO16", "space_group": "P4/mmm", "property": "vacancy", "of": {"defect": "Zn vacancy", "charge": 0}, "method": {"name": "r²SCAN supercell, relaxed in a fixed cell", "program": "dft", "known_error": "In 25 pure metals the vacancy's energy was 0.3 eV from the measured one on average and up to 1.1 eV off, and five vacancies other than O's in compounds with a gap were 0.2 to 1.1 eV too low; no alloy or metallic compound was checked, and of magnetic compounds only two oxides, whose O vacancies were 0.3 and 0.9 eV too high."}, "notes": ["It is in a supercell of 128 atoms that repeats every 12.0 Å.", "In the compound the chemical potential of Zn is at most its element's, and wherever it is lower, the vacancy costs less by as much.", "Only the neutral defect was calculated, though in a crystal with a gap a charged one may cost less.", "The remaining notes are on the crystal's structure and ground state.", "The gap in r²SCAN is typically 20 to 30% too narrow, by our tests."], "caution": "Some of these results are doubtful; see the notes after them.", "structure": {"cell": {"a": 8.503, "c": 4.259}, "sites": [["Mg", "2e", 0, 0.5, 0.5], ["Mg", "4k", 0.2526, 0.2526, 0.5], ["Mg", "4l", 0.2554, 0, 0], ["Mg", "4n", 0.2507, 0.5, 0], ["Cd", "1b", 0, 0, 0.5], ["Zn", "1d", 0.5, 0.5, 0.5], ["O", "1a", 0, 0, 0], ["O", "1c", 0.5, 0.5, 0], ["O", "2f", 0, 0.5, 0], ["O", "4j", 0.2499, 0.2499, 0], ["O", "4m", 0.265, 0, 0.5], ["O", "4o", 0.2495, 0.5, 0.5]], "relaxed_in": "r²SCAN", "starting_structure": "a calculated one from the Materials Project"}, "values": {"formation_energy_with_its_atom_put_in_its_element_eV": 4.33, "the_same_with_no_atom_moved_eV": 6.23, "element_as": "hcp Zn (space group P6_3/mmc)", "change_of_net_moment_muB": null}, "ground_state": {"method": "r²SCAN", "program": "dft", "energy_above_hull_meV_per_atom": 37, "magnetic_order": "none"}, "notes_on_the_results": {"notes": ["Relaxing moves the nearest atoms: 6 O by 0.13 Å outwards on average.", "It has no moment. A state with 1.6 μB lies 0.04 eV lower in this cell. It was set aside, since it lies higher once each has its estimated correction for band filling. That estimate is rough for such a vacancy, so its moment is unsure. The crystal's gap in r²SCAN is 3.64 eV, and the vacancy leaves 2.0 holes in the valence band or near it. Electrons or holes crowd the band of so small a cell, and an estimate of that, 0.85 eV, has been taken off the energy. Even so, the vacancy's energy can lie 0.5 eV from a lone one's.", "Many real oxides, nitrides and halides trap a hole on one or two anions beside a cation's vacancy, and a functional without exact exchange tends to spread it. So such a vacancy's empty levels may lie much deeper in the gap, and nothing here shows that it is a shallow acceptor.", "A learned potential (PET-OMat) gave DFT its first guess, and found no other low minimum by pushing the atoms around this vacancy. Two further starting structures for DFT had a new bond between two of the vacancy's anions. Those gave no clearly lower form. Also relaxed: the same site from a starting structure with bonded anions, 3.15 eV higher (its largest move is O's 0.76 Å and its shortest new contact is O–O at 1.57 Å)."]}, "run_times": {"this_property": ["The learned potential PET-OMat, relaxations of a supercell with a vacancy (127 atoms, 1 defect position): 1.9 min on 16 vCPUs (AMD EPYC).", "r²SCAN relaxation in a fixed cell, 6 runs (2×2×2 k-mesh): from 26 s (128 atoms, 4 steps) to 64 s (127 atoms, 8 steps) on 16 vCPUs (AMD EPYC), summing to 5.1 min.", "r²SCAN single point, 8 runs (127 atoms): from 23 s (2×2×2 k-mesh) to 74 s (2×2×2 k-mesh, spin-polarised) on 16 vCPUs (AMD EPYC), summing to 6.4 min.", "r²SCAN single point, 2 runs (32 atoms): 13 s (32 k-points) and 17 s (64 k-points) on 4 vCPUs (AMD EPYC).", "Together these used 3.6 vCPU-hours.", "Its runs, timed or not, include those on the perfect crystal, but not any shared ones behind its element's energy."]}}